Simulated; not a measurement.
{"formula": "Nb3As2", "space_group": "P4/m", "property": "optical response and colour of a metal", "method": {"name": "r²SCAN", "program": "dft", "known_error": "In our tests on 21 metals, its reflectance near 633 nm missed the measured one by 4 percentage points in the median, but by 19 to 28 in copper, TiN and AuAl₂, and in an earlier test by 38 in VN."}, "notes": ["The spectrum is that of independent particles, without local fields or spin–orbit coupling. The free electrons' damping isn't calculated, but taken as 0.1 eV. The transitions between bands are smeared by 0.1 eV, and their lifetimes, which would smooth peaks and dips, are left out.", "A reflectance is a flat surface's at normal incidence, and the colour is that of its mirror reflection in daylight. They and ε are means over polarisations. The film is free-standing and has that mean ε, and the sunlight is AM1.5G. The sphere is far smaller than the wavelength, and a value for a range is a mean over photon energy.", "The lowest plasmon is taken as the first energy at which ε₁ rises through zero with an ε₂ under 2, or under 5 if that zero is sharp. The strongest peak of energy loss can lie far higher. Over 8 eV ε₁ often grazes zero, so the plasmon can be many eV wide, and another zero could have counted. Its energy hasn't been tested against measurement."], "values": {"unscreened_plasma_energy_of_free_electrons_eV": 2.78, "least_unscreened_plasma_energy_over_polarisations_eV": 2.48, "polarisation_of_plasmon_and_onset": "across c", "lowest_plasmon_eV": 20.71, "interband_onset_eV": null, "reflectance_percent": {"450 nm": 47, "550 nm": 52, "633 nm": 55, "650 nm": 55}, "permittivity_at_633_nm": {"ε1": -0.06, "ε2": 21}, "interband_ε2": {"0.5 eV": 82, "0.75 eV": 53, "1 eV": 39, "1.25 eV": 32, "1.5 eV": 28, "2 eV": 21, "3 eV": 14, "5 eV": 13}, "plasmonic_quality_−ε1/ε2_at_633_nm": 0.0, "colour_CIELAB": {"L*": 77, "a*": 0, "b*": 4, "C*": 4}, "sunlight_absorbed_by_an_opaque_piece_percent": 42, "daylight_through_a_10_nm_film_percent": 23, "width_of_hyperbolic_range_eV": 0.0, "absorption_of_a_small_sphere_in_water_um2_per_um3": {"400 to 700 nm": 14, "700 to 1350 nm": 4.8}, "mean_interband_ε2_from_800_to_2500_nm": 43}, "structure": {"cell": {"a": 9.953, "c": 3.483}, "sites": [["Nb", "1a", 0, 0, 0], ["Nb", "1d", 0.5, 0.5, 0.5], ["Nb", "2e", 0, 0.5, 0], ["Nb", "4j", 0.3237, 0.3531, 0], ["Nb", "4k", 0.1042, 0.7806, 0.5], ["As", "4j", 0.0872, 0.2544, 0], ["As", "4k", 0.2118, 0.5266, 0.5]], "relaxed_in": "r²SCAN", "starting_structure": "a guess, made by putting other elements into another crystal's structure, and relaxing or resizing it with learned potentials"}, "ground_state": {"method": "r²SCAN", "program": "dft", "energy_above_hull_meV_per_atom": 27, "magnetic_order": "none"}, "notes_on_the_results": {"notes": ["The free electrons' plasma energy is 2.78 eV (2.9 across c and 2.5 along c). The plasmon is given for light polarised across c, where the crystal conducts best. That polarisation's ε₁ first rises through zero at 1.21 eV, but with an ε₂ of 31 that is too damped to count as a plasmon. The lowest zero that is sharp, or has little loss, is the plasmon at 20.71 eV.", "For light polarised across c, the ε₂ of the transitions between bands is already over 1 at 0.3 eV, the lowest energy that is looked at, so no onset is given. A clear window, in which it stays under 1 just above the plasmon, is looked for only where the plasmon lies under 5 eV.", "At 633 nm, by axis, ε is 0.98 + 22i across c and −2.1 + 20i along c.", "The absorption of a small sphere of it in water has no strong, clear peak between 0.5 and 5 eV, but rises to 37 μm² per μm³ by 5 eV. The sphere's plasmon needs ε₁ near −3.5 and a small ε₂.", "From 1.22 eV to 2.07 eV, ε₁ is negative for one polarisation and positive for another, and that is the widest of several such stretches. But to count as hyperbolic it has to be larger in size than ε₂ in both, and no such range is 0.05 eV wide. Within that stretch it comes nearest at 1.92 eV, where ε is 1.0 + 22i across c and −2.5 + 21i along c."]}, "run_times": {"this_property": ["r²SCAN single point with independent-particle optics (20 atoms, 162 k-points, 302 bands, k·p interpolation between the k-points): 76 s on 16 vCPUs (Intel Xeon)."]}}